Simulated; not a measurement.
{"formula": "YZrF7", "space_group": "P2_1", "property": "dielectric response", "method": {"name": "r²SCAN perturbation theory, at 0 K", "program": "dft", "known_error": "In our tests against measurements, in r²SCAN, electronic permittivities under 5, in transition metals' compounds, were typically 10% off (4 crystals), and static ones under 20 were 4% off (85, mostly measured at room temperature)."}, "notes": ["The indices and the reflectance, at normal incidence, hold well below the gap and above the vibrations, and the polarisability is by Clausius and Mossotti's relation. A single permittivity is a mean over directions, and the single index and the reflectance follow from the mean electronic permittivity. The principal indices are listed lowest first, and the birefringence is their spread.", "Tensors have x along a and y in the plane of a and b, and a Born tensor is that of the atom at its site's listed position, with a row for each direction of the field. An element's sites are numbered in the structure's order.", "The listed frequencies are harmonic, at Γ and transverse, with each degenerate set given once. Stability away from Γ wasn't calculated.", "The static permittivity is for a cell that keeps its shape, so it leaves out any part from a piezoelectric strain.", "The remaining notes are on the crystal's structure and ground state.", "The gap of a halide in r²SCAN is typically 25 to 35% too narrow, by our tests."], "structure": {"cell": {"a": 6.038, "b": 5.767, "c": 8.218, "beta": 103.09}, "sites": [["Y", "2a", 0.1521, 0, 0.1869], ["Zr", "2a", 0.316, 0.9925, 0.7258], ["F", "2a", 0.0378, 0.2933, 0.0179], ["F", "2a", 0.0686, 0.2314, 0.7087], ["F", "2a", 0.1004, 0.721, 0.7095], ["F", "2a", 0.2657, -0.0017, 0.4759], ["F", "2a", 0.3626, 0.9909, 0.9755], ["F", "2a", 0.4375, 0.2535, 0.265], ["F", "2a", 0.4311, 0.7294, 0.2541]], "relaxed_in": "r²SCAN", "starting_structure": "a calculated one from the Materials Project"}, "values": {"static_permittivity": 7.84, "electronic_permittivity": 2.22, "ionic_permittivity": 5.62, "refractive_index": 1.49, "principal_refractive_indices": [1.485, 1.492, 1.497], "birefringence": 0.012, "reflectance_below_the_gap": 0.039, "electronic_polarisability_Å3_per_formula_unit": 9.63, "static_permittivity_tensor": [[8.02, 0, -0.89], [0, 8.11, 0], [-0.89, 0, 7.38]], "electronic_permittivity_tensor": [[2.21, 0, -0.01], [0, 2.22, 0], [-0.01, 0, 2.24]], "born_charges_e": [{"site": "Y", "mean": 4.01, "tensor": [[3.88, 0.04, 0.01], [0.05, 4.08, 0.05], [-0.04, -0.04, 4.06]]}, {"site": "Zr", "mean": 4.73, "tensor": [[4.76, 0, -0.1], [-0.04, 4.68, 0.01], [-0.05, -0.02, 4.76]]}, {"site": "F1", "mean": -1.21, "tensor": [[-0.86, 0.31, -0.25], [0.3, -1.4, 0.64], [-0.19, 0.61, -1.36]]}, {"site": "F2", "mean": -1.23, "tensor": [[-1.5, 0.86, 0.1], [0.89, -1.48, -0.08], [0.08, -0.07, -0.71]]}, {"site": "F3", "mean": -1.24, "tensor": [[-1.45, -0.87, 0.14], [-0.85, -1.54, 0.08], [0.11, 0.07, -0.71]]}, {"site": "F4", "mean": -1.31, "tensor": [[-0.67, -0.01, 0.08], [0, -0.64, 0.03], [0.06, 0.03, -2.61]]}, {"site": "F5", "mean": -1.18, "tensor": [[-0.88, 0.01, 0.39], [0, -0.65, -0.01], [0.39, 0, -2.02]]}, {"site": "F6", "mean": -1.29, "tensor": [[-1.66, -0.95, -0.18], [-0.95, -1.52, -0.16], [-0.18, -0.17, -0.71]]}, {"site": "F7", "mean": -1.28, "tensor": [[-1.62, 0.91, -0.19], [0.97, -1.52, 0.19], [-0.18, 0.18, -0.7]]}], "infrared_active_frequencies_cm-1": [32, 34, 55, 62, 78, 88, 120, 122, 133, 141, 145, 150, 155, 159, 162, 171, 173, 180, 184, 187, 188, 190, 200, 207, 214, 229, 229, 246, 252, 265, 266, 270, 286, 289, 291, 308, 316, 422, 450, 461, 472, 472, 475, 477, 485, 490, 499, 514, 584, 617, 636], "permittivity_that_each_adds": [0.14, 0.11, 0.04, 0.0, 0.02, 0.0, 0.0, 0.01, 0.11, 0.15, 0.04, 0.03, 0.14, 0.02, 0.08, 0.63, 0.03, 0.7, 0.18, 0.32, 0.69, 0.02, 0.12, 0.43, 0.08, 0.01, 0.11, 0.0, 0.03, 0.0, 0.0, 0.04, 0.0, 0.01, 0.0, 0.01, 0.0, 0.05, 0.02, 0.03, 0.26, 0.04, 0.15, 0.06, 0.26, 0.09, 0.35, 0.0, 0.0, 0.0, 0.0], "other_optical_frequencies_cm-1": [], "highest_polar_longitudinal_frequency_cm-1": 638}, "ground_state": {"method": "r²SCAN", "program": "dft", "energy_above_hull_meV_per_atom": 19, "magnetic_order": "none"}, "notes_on_the_results": {"notes": ["Of the 5.62 that the ions add to the mean permittivity, 0.70 comes from the vibration at 180 cm⁻¹ (kinetic energy 61% F and 35% Y), 0.69 from that at 188 cm⁻¹ (71% F and 20% Y) and 0.63 from that at 171 cm⁻¹ (83% F and 12% Y). The lowest vibration that adds 0.1 or more is at 32 cm⁻¹ (99% F), and adds 0.14. The polar vibrations' mean frequency, weighted by what each adds and taken over inverse squares, is 122 cm⁻¹.", "The lowest optical vibration's kinetic energy is 99% F, and the highest one's 99% F.", "The remaining notes are on the crystal's structure and ground state.", "Another structure of this formula, one built by analogy in space group P2_1/c, lies 5 meV per atom below the crystal."]}, "run_times": {"this_property": ["r²SCAN DFPT Γ-point phonons, permittivity and Born charges with their ground state (18 atoms, 36 k-points, further k-points of its own for the field's response): 43 s on 16 vCPUs (AMD EPYC)."]}}